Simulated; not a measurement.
{"formula": "MgSbAsO6", "space_group": "P-31c", "property": "Bader charges", "method": {"name": "r²SCAN, with Bader's analysis of the density", "program": "our DFT code", "known_error": "In our tests on over 100 crystals, our DFT code's and VASP's mean charges of an element differed by 0.01 e in the median, and by about 0.3 e at most, in perchlorates, where our DFT code's match a calculation with all the electrons."}, "notes": ["A Bader charge is not an oxidation state: in a salt it's usually smaller, and in an alloy it also counts how the atoms share the space.", "Our own script averages the atoms' charges, and gives any maximum of the density on a bond between two like atoms of a non-metal or metalloid to those atoms.", "The values leave out spin–orbit coupling.", "The remaining notes are on the crystal's structure and ground state.", "The gap in r²SCAN is typically 20 to 30% too narrow, by our tests."], "structure": {"cell": {"a": 4.981, "c": 9.041}, "sites": [["Mg", "2b", 0, 0, 0], ["Sb", "2c", "1/3", "2/3", 0.25], ["As", "2d", "2/3", "1/3", 0.25], ["O", "12i", 0.0216, 0.3677, 0.6354]], "relaxed_in": "r²SCAN", "starting_structure": "a calculated one from the Alexandria database"}, "values": {"mean_charges_e": {"Mg": 1.79, "Sb": 3.07, "As": 2.87, "O": -1.29}, "mean_basin_volumes_Å3": {"Mg": 5.1, "Sb": 8.9, "As": 5.8, "O": 12.9}}, "ground_state": {"method": "r²SCAN", "program": "our DFT code", "energy_above_hull_meV_per_atom": 51, "magnetic_order": "none"}, "run_times": {"this_property": ["Our DFT code, r²SCAN single point with Bader charges (18 atoms, 256 k-points): 14 s on 4 vCPUs (AMD EPYC)."]}}